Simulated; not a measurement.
{"formula": "Cd3SiO5", "space_group": "P4/nmm", "property": "Seebeck coefficient against doping and temperature", "of": {"carriers": "electrons"}, "method": {"name": "Boltzmann equation at a constant relaxation time, on r²SCAN's bands with spin–orbit coupling", "program": "The DFT code and BoltzTraP2 26.3.1", "known_error": "In our only tests with gaps over 1 eV in r²SCAN, on three oxides and TiCoSb, whose gaps reach 2.2 eV, it fell short of all 14 measured coefficients, typically by a third."}, "notes": ["BoltzTraP2 interpolated the bands from 108 k-points that symmetry leaves distinct, and misses further points near the edges by about 2 meV.", "Each mass is that of one parabolic band with as many electrons and the same conductivity or Seebeck coefficient.", "The values without an axis are for grains of all orientations side by side.", "While one sign of carrier conducts, the coefficient depends on how the relaxation time changes with energy, and not on its length. The second set of values has scattering in proportion to the density of states, which in doped crystals missed measurements by more, nearly always falling short, and sometimes had the wrong sign.", "The highest power factor is sought among the dopings of 10¹⁷ to 10²¹ per cm³ that give the coefficient the carriers' own sign, and leave the Fermi level within 0.5 eV of the gap.", "Doping only moves the Fermi level in the static crystal's bands, which is crude at 10²¹ per cm³. Phonon drag and polarons are left out, and whether the crystal can be so doped or so heated isn't calculated.", "The remaining notes are on the crystal's structure and ground state.", "The gap of an oxide of Zn, Cd, In or tetravalent Sn in r²SCAN is often half the real one."], "caution": "Some of these results are doubtful; see the notes after them.", "values": {"net_doping_per_cm3": [1e+18, 1e+19, 1e+20, 1e+21], "seebeck_coefficient_microvolt_per_K": {"300 K": [-330, -150, -41, null], "600 K": [-421, -229, -79, null], "900 K": [-475, -280, -113, null]}, "seebeck_coefficient_with_scattering_by_density_of_states_microvolt_per_K": {"300 K": [-282, -111, -22, null], "600 K": [-371, -183, -47, null], "900 K": [-423, -230, -72, null]}, "seebeck_coefficient_by_axis_microvolt_per_K": {"a": {"300 K": [-331, -150, -41, null], "600 K": [-421, -229, -79, null], "900 K": [-475, -281, -113, null]}, "c": {"300 K": [-330, -149, -40, null], "600 K": [-420, -229, -79, null], "900 K": [-474, -280, -112, null]}}, "conductivity_over_relaxation_time_1e18_per_ohm_m_s": {"300 K": [0.098, 0.96, 8.7, null], "600 K": [0.094, 0.93, 8.6, null], "900 K": [0.091, 0.9, 8.4, null]}, "conductivity_over_relaxation_time_by_axis_1e18_per_ohm_m_s": {"a": {"300 K": [0.096, 0.94, 8.6, null], "600 K": [0.092, 0.92, 8.4, null], "900 K": [0.089, 0.89, 8.3, null]}, "c": {"300 K": [0.1, 1.0, 9.0, null], "600 K": [0.098, 0.97, 8.9, null], "900 K": [0.095, 0.94, 8.7, null]}}, "undoped_seebeck_coefficient_microvolt_per_K": {"900 K": -649}, "undoped_seebeck_coefficient_with_scattering_by_density_of_states_microvolt_per_K": {"900 K": -836}, "undoped_seebeck_coefficient_by_axis_microvolt_per_K": {"a": {"900 K": -620}, "c": {"900 K": -706}}, "undoped_conductivity_over_relaxation_time_1e18_per_ohm_m_s": {"900 K": 0.00081}, "undoped_conductivity_over_relaxation_time_by_axis_1e18_per_ohm_m_s": {"a": {"900 K": 0.0008}, "c": {"900 K": 0.00081}}, "undoped_carriers_of_each_sign_per_cm3": {"900 K": 7900000000000000.0}, "fermi_level_above_the_conduction_band_bottom_eV": {"300 K": [-0.03, 0.05, 0.26, null], "600 K": [-0.12, 0.01, 0.25, null], "900 K": [-0.23, -0.04, 0.23, null]}, "conductivity_mass_in_electron_masses": {"300 K": [0.29, 0.29, 0.32, null], "600 K": [0.3, 0.3, 0.33, null], "900 K": [0.31, 0.31, 0.33, null]}, "seebeck_mass_in_electron_masses": {"300 K": [0.28, 0.28, 0.29, null], "600 K": [0.28, 0.29, 0.3, null], "900 K": [0.29, 0.29, 0.3, null]}, "highest_power_factor_over_relaxation_time_1e10_W_per_m_K2_s": {"300 K": 2.2, "600 K": 6.0, "900 K": 11}, "doping_at_that_power_factor_per_cm3": {"300 K": 1e+19, "600 K": 4e+19, "900 K": 7e+19}, "seebeck_coefficient_at_that_power_factor_microvolt_per_K": {"300 K": -132, "600 K": -134, "900 K": -134}, "gap_of_these_bands_eV": 1.55}, "structure": {"origin_choice": 2, "cell": {"a": 6.827, "c": 4.997}, "sites": [["Cd", "2c", 0.25, 0.25, 0.4647], ["Cd", "4d", 0, 0, 0], ["Si", "2b", 0.75, 0.25, 0.5], ["O", "2c", 0.25, 0.25, 0.8938], ["O", "8i", 0.25, 0.5607, 0.3008]], "relaxed_in": "r²SCAN", "starting_structure": "a calculated one from the Materials Project"}, "ground_state": {"method": "r²SCAN", "program": "dft", "energy_above_hull_meV_per_atom": 1, "magnetic_order": "none"}, "notes_on_the_results": {"notes": ["The bands have a gap of 1.55 eV, against a gap of 1.56 eV without spin–orbit coupling.", "Within 0.3 eV of their bottom, the conduction bands have minima at Γ (one valley).", "The undoped values hang on the gap, and the coefficient above all on the assumption that electrons and holes have the same relaxation time. At 900 K they hold only for a perfect crystal, since a real one's defects can outnumber so few carriers. At 900 K the coefficient can be tens of μV/K off, since the sums count no state over 18 kT from the Fermi level. At 300 and 600 K the gap is too wide for the sums to give them.", "A null Seebeck coefficient at one doping is where the Fermi level would lie over 0.5 eV beyond the gap, which wasn't calculated."]}, "run_times": {"this_property": ["r²SCAN+SOC single point with band energies, 3 runs (18 atoms, 48 k-points): from 14 s (bands at 19 k-points) to 34 s (bands at 90 k-points) on 16 vCPUs (AMD EPYC), summing to 64 s.", "BoltzTraP2, band interpolation and Boltzmann transport (18 atoms, 11 bands, 108 irreducible k-points): 4 s on 4 vCPUs (AMD EPYC).", "BoltzTraP2, band interpolation and search for valleys (18 atoms, 11 bands, 108 irreducible k-points): 3 s on 4 vCPUs (AMD EPYC).", "Together these used 18 vCPU-minutes."]}}